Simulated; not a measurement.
{"formula": "Ru2Re(NH3)10Cl10", "space_group": "C2/m", "property": "Bader charges", "method": {"name": "r²SCAN+rVV10, with Bader's analysis of the density", "program": "our DFT code", "known_error": "In our tests on over 100 crystals, our DFT code's and VASP's mean charges of an element differed by 0.01 e in the median, and by about 0.3 e at most, in perchlorates, where our DFT code's match a calculation with all the electrons."}, "notes": ["Sites are numbered by element in the order of the structure's list, and are given only where an element's atoms differ by 0.05 e or more.", "A Bader charge is not an oxidation state: in a salt it's usually smaller, and in an alloy it also counts how the atoms share the space.", "Our own script averages the atoms' charges, and gives any maximum of the density on a bond between two like atoms of a non-metal or metalloid to those atoms.", "The values leave out spin–orbit coupling.", "The remaining notes are on the crystal's structure and ground state.", "Without a U, the gap in r²SCAN+rVV10 of a compound with moments on an open d shell can be several times too narrow.", "The magnetic orders were compared without spin–orbit coupling, which is strong on Re, and can change which is lowest.", "r²SCAN+rVV10 can choose the wrong magnetic order, or give one to a crystal that really has none."], "structure": {"cell": {"a": 11.054, "b": 7.986, "c": 13.282, "beta": 99.98}, "sites": [["Ru", "4i", 0.3272, 0, 0.6976], ["Re", "2a", 0, 0, 0], ["N", "4i", 0.5029, 0, 0.7879], ["N", "8j", 0.1127, 0.3101, 0.3942], ["N", "8j", 0.2347, 0.3141, 0.2098], ["H", "4i", 0.4329, 0, 0.2599], ["H", "8j", 0.0199, 0.3984, 0.8349], ["H", "8j", 0.0205, 0.2867, 0.3805], ["H", "8j", 0.1334, 0.344, 0.4696], ["H", "8j", 0.1559, 0.1983, 0.3882], ["H", "8j", 0.1825, 0.3003, 0.1389], ["H", "8j", 0.1794, 0.1544, 0.8022], ["H", "8j", 0.2589, 0.3008, 0.7559], ["Cl", "4g", 0, 0.2944, 0], ["Cl", "4i", 0.0114, 0, 0.1807], ["Cl", "4i", 0.1337, 0, 0.5946], ["Cl", "4i", 0.2159, 0, 0.0225], ["Cl", "4i", 0.319, 0, 0.3763]], "relaxed_in": "r²SCAN+rVV10", "starting_structure": "a calculated one from the Materials Project"}, "values": {"mean_charges_e": {"Ru": 1.36, "Re": 1.83, "N": -1.13, "H": 0.43, "Cl": -0.62}, "charges_of_unlike_sites_e": {"Cl1": -0.58, "Cl2": -0.59, "Cl3": -0.58, "Cl4": -0.57, "Cl5": -0.76}, "mean_basin_volumes_Å3": {"Ru": 13.1, "Re": 13.2, "N": 14.1, "H": 3.4, "Cl": 29.5}}, "ground_state": {"method": "r²SCAN+rVV10", "program": "our DFT code", "energy_above_hull_meV_per_atom": 36, "magnetic_order": "antiferromagnetic"}, "run_times": {"this_property": ["Our DFT code, r²SCAN+rVV10 single point with Bader charges (106 atoms, 36 k-points, spin-polarised): 3.0 min on 16 vCPUs (AMD EPYC)."]}}